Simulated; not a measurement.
{"formula": "Sr2RuGa2", "space_group": "C2/m", "property": "Bader charges", "method": {"name": "r²SCAN, with Bader's analysis of the density", "program": "our DFT code", "known_error": "In our tests on over 100 crystals, our DFT code's and VASP's mean charges of an element differed by 0.01 e in the median, and by about 0.3 e at most, in perchlorates, where our DFT code's match a calculation with all the electrons."}, "notes": ["Sites are numbered by element in the order of the structure's list, and are given only where an element's atoms differ by 0.05 e or more.", "A Bader charge is not an oxidation state: in a salt it's usually smaller, and in an alloy it also counts how the atoms share the space.", "Our own script averages the atoms' charges, and gives any maximum of the density on a bond between two like atoms of a non-metal or metalloid to those atoms.", "Electrons between the atoms, as in an electride, count as an atom's unless the density has a maximum there."], "structure": {"cell": {"a": 11.622, "b": 4.477, "c": 11.434, "beta": 119.85}, "sites": [["Sr", "4i", 0.0012, 0, 0.1597], ["Sr", "4i", 0.1942, 0, 0.6131], ["Ru", "4i", 0.2908, 0, 0.1356], ["Ga", "4i", 0.3163, 0, 0.9296], ["Ga", "4i", 0.4881, 0, 0.3666]], "relaxed_in": "r²SCAN", "starting_structure": "a calculated one from the Alexandria database"}, "values": {"mean_charges_e": {"Sr": 1.28, "Ru": -1.11, "Ga": -0.73}, "charges_of_unlike_sites_e": {"Ga1": -0.34, "Ga2": -1.12}, "mean_basin_volumes_Å3": {"Sr": 21.6, "Ru": 27.1, "Ga": 29.4}}, "ground_state": {"method": "r²SCAN", "program": "our DFT code", "energy_above_hull_meV_per_atom": 60, "magnetic_order": "none"}, "run_times": {"this_property": ["Our DFT code, r²SCAN single point with Bader charges (10 atoms, 432 k-points): 19 s on 16 vCPUs (AMD EPYC)."]}}